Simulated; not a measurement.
{"series": "The ions of P(NHtBu)X2, in the gas", "what_changes": "the ligand X", "about": "These values are gathered from the members' own records, and the series may have further members that aren't given here. A pair of members is compared in the methods that have both. The methods disagree on it if two put it in opposite orders, each by more than any stated margin, and it's otherwise too close to tell if one is within that margin. Signs are counted likewise. A percentage is null where the mean size is within the margin. Agreement between methods doesn't show that they're right.", "quantities": [{"quantity": "the vertical ionisation energy, in eV", "methods_and_checks": ["Single points in PySCF, in a triple-zeta basis with diffuse functions (quadruple zeta for CCSD(T)), on ωB97X-D3(BJ) structures, with a shared spin–orbit shift and, unless the value is vertical, zero-point energy. A member may never have been made. The check that follows covers only the members that are marked as within it. On 58 measured vertical ionisation energies of main-group molecules (all closed-shell, and mostly halides, hydrides and organics), ωB97M-V is off by a mean of 0.14 eV (1.3%), which passes the limit of 3% that was set beforehand, as do its trends."], "members": [{"member": "PH2(NHtBu) (X = H)", "ωB97M-V": 8.96, "PBE0-D3(BJ)": 8.78, "r²SCAN-D4": 8.68, "B2GP-PLYP-D3(BJ)": 8.95, "CCSD(T)": 9.03}, {"member": "PMe2(NHtBu) (X = Me)", "ωB97M-V": 8.42, "PBE0-D3(BJ)": 8.22, "r²SCAN-D4": 8.08, "B2GP-PLYP-D3(BJ)": 8.34, "CCSD(T)": 8.49}, {"member": "PCl2(NHtBu) (X = Cl)", "ωB97M-V": 9.4, "PBE0-D3(BJ)": 9.17, "r²SCAN-D4": 8.99, "B2GP-PLYP-D3(BJ)": 9.46, "CCSD(T)": 9.47}], "agreement": {"margin": 0.05, "all methods": {"on_each_member's_sign": {"agree": 3, "disagree": 0}, "on_each_pair's_order": {"agree": 3, "disagree": 0}}, "PBE0-D3(BJ) against ωB97M-V": {"on_each_member's_sign": {"agree": 3, "disagree": 0}, "on_each_pair's_order": {"agree": 3, "disagree": 0}, "mean_difference": -0.203, "mean_absolute_difference_as_percent_of_the_mean_size": 2.3, "mean_absolute_difference_in_changes_between_members_as_percent_of_their_mean_size": 5.1}, "r²SCAN-D4 against ωB97M-V": {"on_each_member's_sign": {"agree": 3, "disagree": 0}, "on_each_pair's_order": {"agree": 3, "disagree": 0}, "mean_difference": -0.343, "mean_absolute_difference_as_percent_of_the_mean_size": 3.8, "mean_absolute_difference_in_changes_between_members_as_percent_of_their_mean_size": 13.3}, "B2GP-PLYP-D3(BJ) against ωB97M-V": {"on_each_member's_sign": {"agree": 3, "disagree": 0}, "on_each_pair's_order": {"agree": 3, "disagree": 0}, "mean_difference": -0.01, "mean_absolute_difference_as_percent_of_the_mean_size": 0.6, "mean_absolute_difference_in_changes_between_members_as_percent_of_their_mean_size": 14.3}, "CCSD(T) against ωB97M-V": {"on_each_member's_sign": {"agree": 3, "disagree": 0}, "on_each_pair's_order": {"agree": 3, "disagree": 0}, "mean_difference": 0.07, "mean_absolute_difference_as_percent_of_the_mean_size": 0.8, "mean_absolute_difference_in_changes_between_members_as_percent_of_their_mean_size": 0.0}}}, {"quantity": "the adiabatic ionisation energy, in eV", "methods_and_checks": ["Single points in PySCF, in a triple-zeta basis with diffuse functions (quadruple zeta for CCSD(T)), on ωB97X-D3(BJ) structures, with a shared spin–orbit shift and, unless the value is vertical, zero-point energy. A member may never have been made. Each ion has the lowest form that any start reached. Other isomers weren't searched for, and may lie lower. The check that follows covers only the members that are marked as within it. On 34 measured adiabatic ionisation energies of main-group molecules (mostly small hydrides, halides and alkyls, and none of Ga, In, Sn or Zn), ωB97M-V is off by a mean of 0.16 eV (1.6%), which passes the limit of 3% that was set beforehand, as do its trends."], "members": [{"member": "PH2(NHtBu) (X = H)", "ωB97M-V": 7.92, "PBE0-D3(BJ)": 7.72, "r²SCAN-D4": 7.63, "B2GP-PLYP-D3(BJ)": 7.8, "CCSD(T)": 7.95}, {"member": "PMe2(NHtBu) (X = Me)", "ωB97M-V": 7.22, "PBE0-D3(BJ)": 7.0, "r²SCAN-D4": 6.93, "B2GP-PLYP-D3(BJ)": 7.1, "CCSD(T)": 7.27}, {"member": "PCl2(NHtBu) (X = Cl)", "note": "In ωB97M-V the form found of PCl2(NHtBu)⁺ lies 0.35 eV above PCl2 and NHtBu⁺ (rearranged), so it's at best metastable, and a loose complex of those would be lower.", "ωB97M-V": 8.61, "PBE0-D3(BJ)": 8.4, "r²SCAN-D4": 8.3, "B2GP-PLYP-D3(BJ)": 8.49, "CCSD(T)": 8.62}], "agreement": {"margin": 0.05, "all methods": {"on_each_member's_sign": {"agree": 3, "disagree": 0}, "on_each_pair's_order": {"agree": 3, "disagree": 0}}, "PBE0-D3(BJ) against ωB97M-V": {"on_each_member's_sign": {"agree": 3, "disagree": 0}, "on_each_pair's_order": {"agree": 3, "disagree": 0}, "mean_difference": -0.21, "mean_absolute_difference_as_percent_of_the_mean_size": 2.7, "mean_absolute_difference_in_changes_between_members_as_percent_of_their_mean_size": 1.4}, "r²SCAN-D4 against ωB97M-V": {"on_each_member's_sign": {"agree": 3, "disagree": 0}, "on_each_pair's_order": {"agree": 3, "disagree": 0}, "mean_difference": -0.297, "mean_absolute_difference_as_percent_of_the_mean_size": 3.7, "mean_absolute_difference_in_changes_between_members_as_percent_of_their_mean_size": 1.4}, "B2GP-PLYP-D3(BJ) against ωB97M-V": {"on_each_member's_sign": {"agree": 3, "disagree": 0}, "on_each_pair's_order": {"agree": 3, "disagree": 0}, "mean_difference": -0.12, "mean_absolute_difference_as_percent_of_the_mean_size": 1.5, "mean_absolute_difference_in_changes_between_members_as_percent_of_their_mean_size": 0.0}, "CCSD(T) against ωB97M-V": {"on_each_member's_sign": {"agree": 3, "disagree": 0}, "on_each_pair's_order": {"agree": 3, "disagree": 0}, "mean_difference": 0.03, "mean_absolute_difference_as_percent_of_the_mean_size": 0.4, "mean_absolute_difference_in_changes_between_members_as_percent_of_their_mean_size": 2.9}}}, {"quantity": "the peak of the total cross section for ionisation by electrons, in Å²", "methods_and_checks": ["The binary-encounter-Bethe (BEB) model, on PySCF's Hartree–Fock orbitals with its threshold moved to DFT's ionisation energy, or on G₀W₀'s levels from ωB97X-D3(BJ). Both have core potentials beyond Ne. On 13 measured peak cross sections of main-group molecules (etchants, CO2 and halides of Si, Ga, Ge and Sn), BEB on Hartree–Fock's levels is off by a mean of 1.54 Å² (20.6%), and it misses the limits that were set beforehand (20% in values, 50% in their differences, and 85% of those with the right sign). On those 13, BEB on G₀W₀'s levels is off by 22.7%, and misses the limits too. On 7 more (alcohols, oxides of nitrogen and C2H2), which are too few to judge, the two are off by 12.5% and 20.6%, or 16.1% and 19.5% with a rough value for SiMe4."], "members": [{"member": "PH2(NHtBu) (X = H)", "BEB on Hartree–Fock's levels": 16.9, "BEB on G₀W₀'s levels": 18.7}, {"member": "PMe2(NHtBu) (X = Me)", "BEB on Hartree–Fock's levels": 22.1, "BEB on G₀W₀'s levels": 24.9}, {"member": "PCl2(NHtBu) (X = Cl)", "BEB on Hartree–Fock's levels": 21.3, "BEB on G₀W₀'s levels": 24.1}], "agreement": {"BEB on G₀W₀'s levels against BEB on Hartree–Fock's levels": {"on_each_member's_sign": {"agree": 3, "disagree": 0}, "on_each_pair's_order": {"agree": 3, "disagree": 0}, "mean_difference": 2.47, "mean_absolute_difference_as_percent_of_the_mean_size": 12.3, "mean_absolute_difference_in_changes_between_members_as_percent_of_their_mean_size": 19.2}}}, {"quantity": "the mean static electronic polarisability, in Å³", "methods_and_checks": ["ωB97M-V without its VV10 term, in PySCF, with all electrons in x2c-TZVPPall and diffuse functions. The polarisability is the electronic part alone, from the dipole in small static fields. The check that follows covers only the members that are marked as within it. On 16 measured polarisabilities (of hydrides, halides, three metallocenes and OsO4), ωB97M-V is off by a mean of 0.31 Å³ (3.6%), which passes the limit of 6% that was set beforehand, as do its trends."], "members": [{"member": "PH2(NHtBu) (X = H)", "ωB97M-V": 12.9}, {"member": "PMe2(NHtBu) (X = Me)", "ωB97M-V": 16.8}, {"member": "PCl2(NHtBu) (X = Cl)", "ωB97M-V": 16.9}]}]}